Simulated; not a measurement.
{"formula": "V8Ir", "space_group": "I4/mmm", "property": "relaxed structure and formation energy", "method": {"name": "r²SCAN", "program": "dft", "known_error": "On magnetic metals in our tests, it missed measured formation enthalpies by 0.08 eV per atom and volumes by 2% on average. Its competing phases and elements may have used any of our builds. Put on one zero, their energies agreed within 0.13 meV per atom in nine of ten, but about one magnetic run in fifty ended in another state."}, "notes": ["A learned potential took the relaxation's first steps, and DFT finished it. No distortion of lower symmetry was looked for, except any that an order of spins or orbitals brings, so the crystal may be unstable against one.", "The values with spin–orbit coupling rest on a further run, with no atom moved and the spins started along c. All the others leave it out.", "The hull is built from a list of measured and predicted phases of these elements, in the same method. Most of those were relaxed by a learned potential and then loosely by DFT, which in a few left the potential's cell as it was.", "In our tests the cohesive energies of 22 transition metals missed by 0.4 eV per atom on average, and a compound carries its elements' errors in proportion.", "The states at the Fermi level are averaged over about 0.1 eV.", "A label such as V1 counts that element's sites, in the structure's order.", "The formation energy is relative to bcc V and fcc Ir.", "Our list of phases has no other structure of this formula, so none was compared."], "caution": "Some of these results are doubtful; see the notes after them.", "structure": {"cell": {"a": 8.955, "c": 2.972}, "sites": [["V", "8h", 0.331, 0.331, 0], ["V", "8i", 0.3342, 0, 0], ["Ir", "2a", 0, 0, 0]], "relaxed_in": "r²SCAN", "before_relaxation": {"source": "a calculated one from the Alexandria database", "space_group": "I4/mmm", "cell": {"a": 9.015, "c": 2.984}, "sites": [["V", "8h", 0.3309, 0.3309, 0], ["V", "8i", 0.334, 0, 0], ["Ir", "2a", 0, 0, 0]]}}, "values": {"formation_energy_eV_per_atom": -0.256, "energy_above_hull_meV_per_atom": 20, "cohesive_energy_eV_per_atom": 5.2, "band_gap_eV": 0.0, "states_at_fermi_level_per_eV_per_atom": 1.08, "unenhanced_sommerfeld_coefficient_mJ_per_K2_per_mol_of_atoms": 2.54, "density_g_per_cm3": 8.36, "volume_Å3_per_atom": 13.24, "magnetic_order": "ferromagnetic", "kind_of_order_is_decided_in_this_method": false, "net_moment_μB_per_formula_unit": 0.82, "formation_energy_with_spin_orbit_eV_per_atom": -0.258, "band_gap_with_spin_orbit_eV": 0.0, "states_at_fermi_level_with_spin_orbit_per_eV_per_atom": 1.09, "dimensions_of_bonding": 3, "is_polar": false, "nearest_neighbours_Å": {"V–V": 2.53, "V–Ir": 2.61}, "neighbours": {"V1": "12 V (6 at 2.53 to 2.59 and 6 at 2.96 to 3.03 Å) and 2 Ir at 2.61 Å", "V2": "13 V (8 at 2.57 to 2.59 and 5 at 2.96 to 2.97 Å) and 1 Ir at 2.99 Å", "Ir": "12 V (8 at 2.61 and 4 at 2.99 Å) and 2 Ir at 2.97 Å"}, "lowest_mixture_of_other_formulas": [{"formula": "V7Ir", "space_group": "I4/mmm", "share_of_atoms": 0.667, "formation_energy_eV_per_atom": -0.31, "structure_is_from": "Alexandria"}, {"formula": "V11Ir", "space_group": "Immm", "share_of_atoms": 0.333, "formation_energy_eV_per_atom": -0.209, "structure_is_by_analogy": true}], "energy_above_that_mixture_meV_per_atom": 20}, "notes_on_the_results": {"notes": ["The relaxed crystal is itself among the listed phases, one from Alexandria.", "The magnetic order is undecided, since the lowest states are too close to rank with confidence. DFT often gives a metal weak moments that the real one lacks, so this one's may not be real."]}, "run_times": {"relaxation_and_ground_state": ["The learned potential PET-OMat, first guess at the structure, which DFT may not use (9 atoms): 8 s on 4 vCPUs (AMD EPYC).", "r²SCAN single point, 8 runs: from 8 s (9 atoms, 375 k-points, light settings) to 36 s (18 atoms, 160 k-points, spin-polarised, light settings) on 4 vCPUs (AMD EPYC), summing to 2.4 min.", "r²SCAN single point, 5 runs (spin-polarised, light settings): from 13 s (9 atoms, 375 k-points) to 45 s (18 atoms, 160 k-points) on 16 vCPUs (AMD EPYC), summing to 2.4 min.", "r²SCAN relaxation, 2 runs (9 atoms, spin-polarised): 13 s (375 k-points, 5 steps) and 16 s (768 k-points, 4 steps) on 16 vCPUs (AMD EPYC).", "r²SCAN single point with band energies (9 atoms, 768 k-points, bands at 230 k-points, spin-polarised): 23 s on 16 vCPUs (AMD EPYC).", "r²SCAN single point with density of states (9 atoms, 192 k-points, 1,536-point k-mesh for the density of states, spin-polarised): 10 s on 16 vCPUs (AMD EPYC).", "r²SCAN+SOC single point with density of states (9 atoms, 192 k-points, 1,536-point k-mesh for the density of states): 32 s on 16 vCPUs (AMD EPYC).", "Together these used 73 vCPU-minutes."]}}